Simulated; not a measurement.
{"formula": "Li4PdCrO6", "space_group": "C2", "property": "magnetic ground state among collinear orders", "method": {"name": "r²SCAN", "program": "dft", "known_error": "On insulators without a U in our tests, it told rightly whether a magnet has a net moment or is an antiferromagnet in 124 of 135, missed measured ordered moments by 0.4 μB on average, and gave an order to 9 of 22 that really have none. Its competing phases and elements may have used any of our builds. Put on one zero, their energies agreed within 0.13 meV per atom in nine of ten, but about one magnetic run in fifty ended in another state."}, "notes": ["The moments are spins alone, and a site's is that within a sphere whose radius is about 0.4 of its atom's shortest bond.", "A label such as O2 counts that element's sites, in the structure's order."], "caution": "Some of these results are doubtful; see the notes after them.", "structure": {"cell": {"a": 5.025, "b": 8.718, "c": 5.045, "beta": 109.19}, "sites": [["Li", "2a", 0, 0, 0], ["Li", "2a", 0, 0.3261, 0], ["Li", "2a", 0, 0.6731, 0], ["Li", "2b", 0, 0.1697, 0.5], ["Pd", "2b", 0, 0.8336, 0.5], ["Cr", "2b", 0, 0.5023, 0.5], ["O", "4c", 0.2255, 0.6608, 0.7312], ["O", "4c", 0.2327, 0.4905, 0.2725], ["O", "4c", 0.2451, 0.3445, 0.7328]], "relaxed_in": "r²SCAN", "starting_structure": "a calculated one from the Open Quantum Materials Database"}, "values": {"magnetic_order": "ferromagnetic", "kind_of_order_is_decided_in_this_method": false, "net_moment_μB_per_formula_unit": 2.0, "magnetisation_T": 0.22, "site_moments_μB": {"Cr": 1.67, "O2": -0.03}, "list_of_orders": [{"order": "parallel spins", "energy_meV_per_magnetic_atom": 0}, {"order": "spins opposed in 1/4 of the Cr–Cr pairs at 5.03 Å and all at 5.83 Å", "energy_meV_per_magnetic_atom": 0.4}, {"order": "spins opposed in 3/4 of the Cr–Cr pairs at 5.03 Å and all at 5.83 Å", "energy_meV_per_magnetic_atom": 4.1}, {"order": "spins opposed in 5/8 of the Cr–Cr pairs at 5.03 Å and all at 5.83 Å", "energy_meV_per_magnetic_atom": 4.1}]}, "ground_state": {"method": "r²SCAN", "program": "dft", "energy_above_hull_meV_per_atom": 50}, "notes_on_the_results": {"notes": ["By their coarse meshes of k-points, the list's energies can be several meV off.", "The magnetic order is undecided, since the lowest states are too close to rank with confidence. One of them has opposed spins and no net moment, and the values are for another.", "This is the lowest state found from 12 collinear starts. The list's distances and energies, per Cr, are from rougher runs with fewer k-points, on the structure relaxed from parallel spins. With the full k-points, and relaxed only where that promised a gain, the best other state lies 0.4 meV per Cr higher. The gap depends on the order: in r²SCAN and on the same k-points, another state, with opposed spins and no net moment, has a gap that is 0.09 eV wider. The list leaves out further states, from +4.2 up.", "Without a U, the gap in r²SCAN of a compound with moments on an open d shell can be several times too narrow."]}}